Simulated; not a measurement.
{"series": "Adatoms on one layer of pseudomorphic Pd on Cu(100)", "what_changes": "the adatom", "about": "These values are gathered from the members' own records, and the series may have further members that aren't given here. A pair of members is compared in the methods that have both. The methods disagree on it if two put it in opposite orders, each by more than any stated margin, and it's otherwise too close to tell if one is within that margin. Signs are counted likewise. A percentage is null where the mean size is within the margin. Agreement between methods doesn't show that they're right.", "quantities": [{"quantity": "adsorption energy, in eV", "methods_and_checks": ["Plane-wave PAW in the DFT code. Sites and paths were searched on a learned potential that was corrected to each member's first method, and were converged in every semilocal one, while any hybrid's values are single points. An adsorption energy is from the clean slab and the free atom, and is negative where the atom binds. Against 26 measured adsorption energies of metal atoms, nearly all on metals, r²SCAN+rVV10's median error is 26% (0.53 eV; always guessing the measured median gives 15%), and it binds too strongly in 21. That misses our mark of 10%."], "members": [{"member": "Co", "note": "Its own record lists a doubt. In r²SCAN+rVV10, PBEsol and RPBE its slab has a lower, reconstructed top layer, from which any adsorption energy counts.", "r²SCAN+rVV10": -3.575, "PBEsol": -4.068, "RPBE": -2.926}, {"member": "Cu", "note": "Its own record lists a doubt. In r²SCAN+rVV10, PBEsol and RPBE its slab has a lower, reconstructed top layer, from which any adsorption energy counts.", "r²SCAN+rVV10": -3.367, "PBEsol": -3.398, "RPBE": -2.504}, {"member": "Mo", "note": "Its own record lists a doubt, and the adatom is only metastable on the surface. In r²SCAN+rVV10, PBEsol and RPBE its slab has a lower, reconstructed top layer, from which any adsorption energy counts.", "r²SCAN+rVV10": -3.115, "PBEsol": -4.249, "RPBE": -2.937}, {"member": "Ru", "note": "Its own record lists a doubt, and the adatom is only metastable on the surface. A rearranged structure has an adsorption energy of -4.62 eV in r²SCAN+rVV10. In r²SCAN+rVV10, PBEsol and RPBE its slab has a lower, reconstructed top layer, from which any adsorption energy counts.", "r²SCAN+rVV10": -3.896, "PBEsol": -4.672, "RPBE": -3.319}, {"member": "Pd", "note": "Its own record lists a doubt. In r²SCAN+rVV10, PBEsol and RPBE its slab has a lower, reconstructed top layer, from which any adsorption energy counts.", "r²SCAN+rVV10": -3.399, "PBEsol": -3.42, "RPBE": -2.356}, {"member": "W", "note": "Its own record lists a doubt, and the adatom is only metastable on the surface. A rearranged structure has an adsorption energy of -6.88 eV in r²SCAN+rVV10. In r²SCAN+rVV10, PBEsol and RPBE its slab has a lower, reconstructed top layer, from which any adsorption energy counts.", "r²SCAN+rVV10": -4.707, "PBEsol": -5.837, "RPBE": -4.446}], "agreement": {"margin": 0.02, "all methods": {"on_each_member's_sign": {"agree": 6, "disagree": 0}, "on_each_pair's_order": {"agree": 11, "disagree": 4}}, "PBEsol against r²SCAN+rVV10": {"on_each_member's_sign": {"agree": 6, "disagree": 0}, "on_each_pair's_order": {"agree": 12, "disagree": 3}, "mean_difference": -0.597, "mean_absolute_difference_as_percent_of_the_mean_size": 16.3, "mean_absolute_difference_in_changes_between_members_as_percent_of_their_mean_size": 94.1}, "RPBE against r²SCAN+rVV10": {"on_each_member's_sign": {"agree": 6, "disagree": 0}, "on_each_pair's_order": {"agree": 11, "disagree": 3, "too_close_to_tell": 1}, "mean_difference": 0.595, "mean_absolute_difference_as_percent_of_the_mean_size": 16.2, "mean_absolute_difference_in_changes_between_members_as_percent_of_their_mean_size": 63.8}}}]}